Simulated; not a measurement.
{"formula": "Cs3LaU2O9", "space_group": "P-3m1", "property": "refractive index and optical absorption", "method": {"name": "r²SCAN with spin–orbit coupling, by independent particles, with the shift that would give HSE06's gap without the coupling, and without excitons, local fields or phonons", "program": "dft", "known_error": "In our tests it missed 15 measured gaps of compounds of Tl, Pb or Bi by 0.4 eV on average, mostly too low, and eight refractive indices were 4% too high."}, "notes": ["Each transition is smeared by 0.1 eV, which limits how well an onset is placed.", "The remaining notes are on the crystal's structure and ground state.", "Where empty 5f levels set the gap, that in r²SCAN can be far narrower than a hybrid functional's, and we haven't tested it against measurement.", "With spin–orbit coupling a gap in r²SCAN is usually too narrow, so it needn't be nearer the real one than the gap without."], "structure": {"cell": {"a": 6.305, "c": 7.726}, "sites": [["Cs", "1a", 0, 0, 0], ["Cs", "2d", "1/3", "2/3", 0.3381], ["La", "1b", 0, 0, 0.5], ["U", "2d", "1/3", "2/3", 0.8408], ["O", "3e", 0.5, 0, 0], ["O", "6i", 0.1814, 0.8186, 0.688]], "relaxed_in": "r²SCAN", "starting_structure": "a calculated one from the Alexandria database"}, "values": {"refractive_index_at_long_wavelengths": 2.05, "electronic_permittivity": 4.2, "refractive_index_at_589_nm": 2.11, "birefringence_at_long_wavelengths": 0.003, "birefringence_at_589_nm": 0.004, "abbe_number": 23, "onset_of_direct_absorption_at_1_per_μm_eV": 3.59, "onset_above_band_gap_eV": 0.52, "onset_of_direct_absorption_at_10_per_μm_eV": 4.38, "direct_absorption_at_589_nm_per_μm": 0, "efficiency_of_an_ideal_solar_cell_0.5_μm_thick_by_direct_absorption_percent": 1.1}, "ground_state": {"method": "r²SCAN", "program": "dft", "energy_above_hull_meV_per_atom": 60, "magnetic_order": "none"}, "notes_on_the_results": {"notes": ["Every transition is moved up by 1.58 eV, which without the coupling would make the least direct gap 3.65 eV, as in HSE06. The coupling narrows r²SCAN's least direct gap by 0.56 eV, to 1.51 eV, which the shift makes 3.09 eV. It narrows r²SCAN's band gap by 0.55 eV, and the same change turns the 3.62 eV in HSE06 into 3.07 eV.", "Direct absorption that is under 1 per μm, but can still matter in a thick piece, begins at the least direct gap of 3.09 eV.", "Some polarisation reaches 1 per μm at 3.53 eV, and at 3.65 eV all of them do, a spread of 0.12 eV. By axis, it is first reached at 3.65 eV across c and 3.53 eV along c.", "Up to 10 eV, the mean ε₂, smoothed by 0.1 eV, has peaks of 2.8 at 5.0 eV, 3.5 at 5.7 eV, 3.9 at 7.5 eV and 4.0 at 8.9 eV.", "Sunlight (AM1.5G) offers 1.5 mA/cm² above the band gap of 3.07 eV, of which a film 500 nm thick on a mirror, with no reflection at its front, absorbs 0.4. With only the radiative loss of a perfect absorber with that gap, a film's efficiency would be 1.1%. That is as uncertain as the absorption near the edge.", "Without the coupling, by the same functional and shift, absorption would reach 1 per μm at 4.16 eV, which is 0.54 eV above its band gap of 3.62 eV; the spread between polarisations would be 0.15 eV; the index at 589 nm would be 2.12; the Abbe number would be 23.6; a film's efficiency would be 0.1%.", "With an empty 5f shell, the real absorption can begin far under HSE06's gap. UO₃'s begins about 1 eV under it (Wei et al., Chem. Sci. 16, 6744, 2025), and uranyl salts absorb from 2.5 eV (Skrodzki et al., Sci. Rep. 8, 11629, 2018), though our HSE06 gives UO₂F₂ a gap of 5.0 eV. The shift exceeds the unshifted direct gap with the coupling, so the strength of the absorption near the edge is uncertain. r²SCAN misplaces the f levels of La and uranium, so the transitions from or to them are unreliable."]}, "run_times": {"this_property": ["HSE06 single point with band energies (15 atoms, 36 k-points, bands at 4 k-points): 1.8 min on 16 vCPUs (Intel Xeon).", "r²SCAN+SOC single point with band energies (15 atoms, 36 k-points, with a search for the band edges over many further k-points): 11 s on 16 vCPUs (Intel Xeon).", "r²SCAN+SOC single point with independent-particle optics (15 atoms, 72 k-points, 4,608-point k-mesh for the optics, 180 empty bands): 51 min on 32 vCPUs (Intel Xeon).", "r²SCAN single point with independent-particle optics (15 atoms, 72 k-points, 4,608-point k-mesh for the optics, 150 bands): 2.1 min on 16 vCPUs (Intel Xeon).", "r²SCAN single point with independent-particle optics (15 atoms, 100 k-points, 150 bands, k·p interpolation between the k-points): 78 s on 4 vCPUs (Intel Xeon).", "Together these used 29 vCPU-hours."]}}